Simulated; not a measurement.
{"formula": "FrWCl6", "space_group": "C2/c", "property": "refractive index and optical absorption", "method": {"name": "r²SCAN+U+rVV10 by independent particles, moved to HSE06's gap, without excitons, local fields, phonons or spin–orbit coupling", "program": "dft", "known_error": "We have no test on magnets, and in our tests on 54 other crystals with direct gaps over 1.2 eV, it missed the refractive index measured below the gap by 3% on average."}, "notes": ["In a magnet one shift for all transitions is crude, and those within an ion's own shell, which colour many such crystals, are missing. If p, d or f levels of W form a band edge, spin–orbit coupling mixes them, which can brighten a weak or forbidden transition, though not one that parity forbids, and can shrink the spread between polarisations.", "Spin–orbit coupling, which is left out, may change the gap and this spectrum.", "The onsets share the error of HSE06's gap. In our one test on a magnet of a 4d or 5d metal HSE06's gap was about 2 eV wider than the measured one, and in 44 magnetic insulators of 3d metals it missed by 0.7 eV on average.", "Coordinates of k are in the reciprocal axes of the conventional cell.", "The remaining notes are on the crystal's structure and ground state.", "Nearly all the compounds of Fr from which the hull is built are copies of like elements' compounds, so a missing competing phase is likelier than usual.", "The magnetic orders were compared without spin–orbit coupling, which is strong on W, and can change which is lowest.", "r²SCAN+U+rVV10 can choose the wrong magnetic order, or give one to a crystal that really has none.", "A U can give moments to a compound with one d electron that really has none, as it does the metal SrVO₃, and VO₂, whose ions really pair."], "caution": "Some of these results are doubtful; see the notes after them.", "structure": {"cell": {"a": 12.092, "b": 6.276, "c": 12.36, "beta": 101.82}, "sites": [["Fr", "4e", 0, 0.1101, 0.25], ["W", "4c", 0.25, 0.25, 0], ["Cl", "8f", 0.081, 0.3905, 0.8997], ["Cl", "8f", 0.1553, 0.0558, 0.5399], ["Cl", "8f", 0.2147, 0.4156, 0.1605]], "relaxed_in": "r²SCAN+U+rVV10 (U = 3 eV on W)", "starting_structure": "a guess, made by putting other elements into another crystal's structure, with its cell estimated from like compounds, by learned potentials and a fit to DFT's volumes"}, "values": {"refractive_index_at_long_wavelengths": 2.08, "electronic_permittivity": 4.33, "refractive_index_at_589_nm": 2.3, "refractive_index_at_589_nm_by_polarisation": {"at 4° from c": 2.28, "along b": 2.31, "nearly perpendicular to the bc plane": 2.33}, "birefringence_at_long_wavelengths": 0.048, "birefringence_at_589_nm": 0.055, "abbe_number": null, "onset_of_direct_absorption_at_1_per_μm_eV": 1.5, "onset_above_band_gap_eV": 0.2, "onset_of_direct_absorption_at_10_per_μm_eV": 2.68, "direct_absorption_at_589_nm_per_μm": 0.4, "efficiency_of_an_ideal_solar_cell_0.5_μm_thick_by_direct_absorption_percent": 15.0}, "ground_state": {"method": "r²SCAN+U+rVV10", "program": "dft", "energy_above_hull_meV_per_atom": 0, "magnetic_order": "antiferromagnetic"}, "notes_on_the_results": {"notes": ["Every transition is moved down by 0.02 eV, which makes the least direct gap 1.33 eV, as in HSE06. The band gap in HSE06 is 1.30 eV, and without phonons nothing is absorbed between the two.", "The transition across r²SCAN+U+rVV10's least direct gap, at a point near k = (0.33, 0.2, −0.36), is weak: its Kane energy 2|p|²/m is 0.01 eV, as a mean over polarisations. No transition at that point up to 3.0 eV higher has a mean Kane energy of 1 eV.", "Some polarisation reaches 1 per μm at 1.33 eV, and each has done so by 2.18 eV. But they don't all reach it at once until 2.42 eV.", "Up to 8 eV, the mean ε₂, smoothed by 0.1 eV, has peaks of 4.2 at 3.2 eV, 3.7 at 6.2 eV and 5.4 at 7.7 eV.", "Light of 589 nm lies above the direct gap, so the index there is the real part of a complex one, which we haven't tested and which can change fast with the wavelength. The mean index rises by 0.3568 from 656 to 486 nm, for an Abbe number of 3.7, which doesn't count, since the crystal absorbs at or near those wavelengths.", "Sunlight (AM1.5G) offers 35.9 mA/cm² above the band gap of 1.30 eV, of which a film 500 nm thick on a mirror, with no reflection at its front, absorbs 16.6. With only the radiative loss of a perfect absorber with that gap, a film's efficiency would be 15.0%.", "The remaining notes are on the crystal's structure and ground state.", "The gap in r²SCAN+U+rVV10 may be too narrow, but a U on Mo or W can also open a gap in a crystal that is really a metal."]}, "run_times": {"this_property": ["HSE06 single point with band energies, 2 runs (16 atoms, 15 k-points, spin-polarised): 40 s (bands at 7 k-points) and 52 s (bands at 11 k-points) on 32 vCPUs (Intel Xeon).", "PBEsol+U single point, 2 runs (16 atoms, 9 k-points, spin-polarised): 24 to 26 s each on 4 vCPUs (Intel Xeon).", "PBEsol+U search for the lowest filling of the orbitals (16 atoms, 9 k-points, spin-polarised, light settings): 80 s on 4 vCPUs (Intel Xeon).", "r²SCAN+U+rVV10 single point with independent-particle optics, 2 runs (16 atoms, 100 k-points, spin-polarised): 2.8 min (1 k-point for the optics, 36 empty bands) and 18 min (92 empty bands, k·p interpolation between the k-points) on 16 vCPUs (Intel Xeon).", "Together these used 6.5 vCPU-hours."]}}